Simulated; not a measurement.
{"material": "amorphous Y₀.₈Ta₀.₂O₁.₀₃N₀.₄₄ on 4H-SiC", "family": "amorphous insulators on GaN and silicon carbide", "design": {"channel": "4H-SiC", "host": "Y", "guest": "Ta", "share": 0.2, "nitrogen": 0.3}, "what": "one cell of amorphous Y₀.₈Ta₀.₂O₁.₀₃N₀.₄₄", "formula": "Ta8Y32N18O41", "method": "Quenched from the melt with the learned potential PET-MAD, which also gave the vibrations, and relaxed with its cell in r²SCAN (our DFT code). The gap with vibrations is from one snapshot, so its difference from the gap at rest is noisy. A gap is at Γ. It passes over one filled level for every 20 anions, and up to as many empty ones that are spread over fewer than ten atoms. The optical permittivity is from r²SCAN in VASP.", "check_against_measurements": {"summary": "Barriers for holes were compared with 18 photoemission values from three groups, mostly of simple oxides on GaN. A change of insulator within one group's values was 0.63 eV off, against 1.03 eV for predicting no change, but among the metal oxides alone it was hardly better than predicting no change. Barriers for electrons failed the same check (1.6 eV off, no better than no change), and oxynitrides, the interface's own dipole and the other properties are unchecked.", "properties": {"barrier for holes": {"bar": "missed, with an error in a change of 0.63 eV, where 0.5 was allowed and predicting no change gives 1.03", "least_change_taken_as_resolved": "0.65 eV"}}, "failed": {"barrier for electrons": "an error in a change of 1.63 eV, against a bar of 0.50 and 1.60 for predicting no change"}}, "known_limit": "Against 12 measured cases on GaN and SiC, ten of this method's conduction edges were within about 0.8 eV, as often high as low. MgO's was about 3 eV too low, and that of an oxide of Al and Ti 1.5 eV too high. So a change in the barrier for electrons between insulators was no better than predicting none.", "caveats": ["By our own rule, a cell is partly crystallised if its cations' strongest Bragg peak is over half a perfect crystal's. Glassy ones have 0.15 to 0.4 of it, and some lie between.", "The hybrid's gaps of these glasses can miss those of real films by about 2 eV either way. Silica's is 9.9 eV against a measured 8.9 (Afanas'ev and Stesmans, 2000), and MgO's barriers on GaN are 2.3 eV for holes and 0.1 for electrons, against a measured 1.2 and 2.8 (Supardan and colleagues, 2019)."], "quench_ps": 13.8, "partly_crystallised": false, "density_g_cm3": 5.798, "optical_permittivity_zz": 4.566, "gap_ev": {"r2scan": 3.047, "hse06": 3.854, "dielectric_dependent_pbe0": 4.349, "dielectric_dependent_pbe0_with_vibrations": 4.356}, "cations": {"Ta": {"anions_around": 4.875, "median_bond_angstrom": 1.985}, "Y": {"anions_around": 6.219, "median_bond_angstrom": 2.308}}, "largest_force_left_ev_angstrom": 0.057, "structure_from_learned_potential": {"lattice_angstrom": [[11.419, 0.0, 0.0], [0.0, 11.419, 0.0], [0.0, 0.0, 11.419]], "sites_fractional": [["O", 0.1145, 0.2296, 0.1754], ["Y", 0.9458, 0.9845, 0.4002], ["Y", 0.7501, 0.7159, 0.3842], ["O", 0.0485, 0.8783, 0.5209], ["N", 0.2024, 0.3391, 0.4443], ["Y", 0.5528, 0.3585, 0.9657], ["O", 0.2195, 0.3293, 0.6774], ["Ta", 0.4932, 0.0685, 0.4706], ["Y", 0.9116, 0.6793, 0.6685], ["N", 0.3273, 0.8052, 0.2693], ["Y", 0.1286, 0.9275, 0.6853], ["O", 0.3529, 0.6949, 0.0434], ["O", 0.9501, 0.9799, 0.7704], ["O", 0.2726, 0.835, 0.5997], ["N", 0.7966, 0.7731, 0.8119], ["Y", 0.7695, 0.2289, 0.4653], ["O", 0.6104, 0.1983, 0.1051], ["O", 0.1492, 0.1139, 0.6717], ["Y", 0.3128, 0.8831, 0.9998], ["O", 0.8546, 0.5173, 0.7854], ["O", 0.0983, 0.4748, 0.9818], ["Y", 0.1076, 0.0409, 0.108], ["O", 0.1612, 0.4652, 0.2139], ["O", 0.595, 0.7044, 0.972], ["Y", 0.4445, 0.6589, 0.4372], ["O", 0.4713, 0.8933, 0.4603], ["O", 0.8886, 0.1014, 0.549], ["N", 0.4283, 0.4627, 0.4989], ["Y", 0.7944, 0.179, 0.0357], ["Y", 0.1094, 0.4349, 0.7974], ["Ta", 0.8115, 0.3568, 0.7571], ["Y", 0.4195, 0.6164, 0.8726], ["N", 0.8497, 0.8545, 0.2744], ["O", 0.2008, 0.0051, 0.8804], ["O", 0.3965, 0.4574, 0.0002], ["O", 0.4245, 0.0614, 0.6419], ["O", 0.2949, 0.0568, 0.1305], ["Y", 0.7951, 0.9502, 0.6612], ["O", 0.7492, 0.9854, 0.0302], ["O", 0.4254, 0.8368, 0.8528], ["N", 0.4958, 0.946, 0.0905], ["Y", 0.0592, 0.2373, 0.5542], ["Ta", 0.461, 0.1158, 0.112], ["O", 0.4375, 0.176, 0.949], ["Y", 0.4766, 0.3756, 0.3171], ["Y", 0.3032, 0.1732, 0.7872], ["Ta", 0.965, 0.2442, 0.2704], ["O", 0.45, 0.2988, 0.7006], ["Y", 0.5886, 0.1664, 0.7142], ["Y", 0.7557, 0.62, 0.9231], ["O", 0.4424, 0.6636, 0.6574], ["Y", 0.258, 0.6303, 0.1957], ["O", 0.8246, 0.563, 0.2837], ["N", 0.7258, 0.2607, 0.8661], ["Y", 0.4508, 0.8656, 0.6678], ["Y", 0.5657, 0.4988, 0.6345], ["O", 0.2576, 0.557, 0.7952], ["N", 0.5927, 0.7782, 0.2727], ["N", 0.5099, 0.0616, 0.2932], ["N", 0.8783, 0.3472, 0.1443], ["Y", 0.9569, 0.8387, 0.9058], ["Y", 0.1768, 0.8138, 0.3994], ["O", 0.4229, 0.5554, 0.2689], ["Y", 0.713, 0.9769, 0.2118], ["N", 0.6408, 0.0979, 0.5339], ["Ta", 0.4677, 0.8896, 0.2665], ["O", 0.1763, 0.2642, 0.8987], ["Y", 0.0954, 0.5006, 0.4098], ["Ta", 0.981, 0.7899, 0.1815], ["Y", 0.0325, 0.1423, 0.8354], ["Ta", 0.3381, 0.3347, 0.5522], ["Y", 0.6225, 0.8861, 0.9231], ["Y", 0.534, 0.6402, 0.1355], ["N", 0.841, 0.1288, 0.2761], ["N", 0.406, 0.2163, 0.447], ["N", 0.6429, 0.4739, 0.1135], ["O", 0.0796, 0.9276, 0.2669], ["Y", 0.2349, 0.3565, 0.0582], ["O", 0.0554, 0.5548, 0.5998], ["N", 0.0649, 0.6752, 0.269], ["Y", 0.248, 0.1939, 0.3196], ["N", 0.938, 0.3414, 0.4019], ["N", 0.9607, 0.296, 0.7303], ["O", 0.6257, 0.9773, 0.7547], ["O", 0.0727, 0.1364, 0.3806], ["Ta", 0.7536, 0.4271, 0.2285], ["O", 0.964, 0.1017, 0.004], ["O", 0.2419, 0.6346, 0.4445], ["O", 0.7083, 0.3396, 0.6254], ["O", 0.818, 0.8012, 0.5436], ["Y", 0.2226, 0.653, 0.6434], ["O", 0.5904, 0.5016, 0.831], ["O", 0.0634, 0.7538, 0.7602], ["Y", 0.9935, 0.5228, 0.1232], ["O", 0.0936, 0.8537, 0.0534], ["O", 0.6267, 0.6145, 0.4928], ["N", 0.9069, 0.6936, 0.055], ["O", 0.3798, 0.2661, 0.1867], ["O", 0.6632, 0.3485, 0.3462]]}, "structure_after_r2scan": {"lattice_angstrom": [[11.495, -0.132, -0.162], [-0.132, 11.443, 0.061], [-0.162, 0.061, 11.328]], "sites_fractional": [["O", 0.1128, 0.2284, 0.1754], ["Y", 0.9464, 0.9785, 0.4032], ["Y", 0.7511, 0.713, 0.3812], ["O", 0.0546, 0.8712, 0.5172], ["N", 0.2057, 0.3404, 0.4425], ["Y", 0.5503, 0.3597, 0.9674], ["O", 0.2227, 0.3279, 0.6767], ["Ta", 0.4903, 0.0697, 0.4723], ["Y", 0.9116, 0.6767, 0.6589], ["N", 0.3198, 0.817, 0.2553], ["Y", 0.1299, 0.9265, 0.685], ["O", 0.3556, 0.692, 0.0452], ["O", 0.9539, 0.9729, 0.7694], ["O", 0.2726, 0.8383, 0.6033], ["N", 0.8048, 0.7693, 0.7979], ["Y", 0.7722, 0.2232, 0.4664], ["O", 0.6077, 0.2053, 0.1066], ["O", 0.1487, 0.1126, 0.6731], ["Y", 0.3088, 0.881, 0.0066], ["O", 0.8463, 0.5181, 0.7786], ["O", 0.0983, 0.4739, 0.9764], ["Y", 0.1071, 0.0416, 0.1011], ["O", 0.1601, 0.4666, 0.2114], ["O", 0.5982, 0.7105, 0.9736], ["Y", 0.4515, 0.6582, 0.4435], ["O", 0.4631, 0.8948, 0.4604], ["O", 0.8894, 0.0935, 0.5498], ["N", 0.4341, 0.4627, 0.5009], ["Y", 0.7926, 0.1817, 0.0376], ["Y", 0.1138, 0.4328, 0.7923], ["Ta", 0.8129, 0.3555, 0.7549], ["Y", 0.4203, 0.6186, 0.873], ["N", 0.8494, 0.8501, 0.2691], ["O", 0.1914, 0.003, 0.8882], ["O", 0.3972, 0.4573, 0.0], ["O", 0.4234, 0.0623, 0.6433], ["O", 0.2928, 0.0618, 0.126], ["Y", 0.7927, 0.9429, 0.6653], ["O", 0.7398, 0.9927, 0.0352], ["O", 0.4187, 0.8385, 0.856], ["N", 0.4919, 0.9497, 0.0931], ["Y", 0.0617, 0.2372, 0.5537], ["Ta", 0.459, 0.1201, 0.1163], ["O", 0.437, 0.1784, 0.9479], ["Y", 0.4815, 0.377, 0.3188], ["Y", 0.3023, 0.1758, 0.7903], ["Ta", 0.9652, 0.2421, 0.271], ["O", 0.4524, 0.3003, 0.7054], ["Y", 0.588, 0.1664, 0.717], ["Y", 0.7524, 0.6252, 0.9156], ["O", 0.4457, 0.6671, 0.656], ["Y", 0.2604, 0.6319, 0.1989], ["O", 0.8263, 0.5597, 0.2923], ["N", 0.7245, 0.264, 0.8651], ["Y", 0.4506, 0.8677, 0.671], ["Y", 0.5715, 0.4982, 0.6401], ["O", 0.2599, 0.5582, 0.7913], ["N", 0.587, 0.7787, 0.279], ["N", 0.5022, 0.0655, 0.2945], ["N", 0.8784, 0.3477, 0.1452], ["Y", 0.9686, 0.8263, 0.8991], ["Y", 0.1819, 0.8182, 0.3956], ["O", 0.4248, 0.5568, 0.2716], ["Y", 0.7138, 0.9748, 0.2158], ["N", 0.6386, 0.0961, 0.5366], ["Ta", 0.4652, 0.8916, 0.2658], ["O", 0.1761, 0.2634, 0.8987], ["Y", 0.0961, 0.4998, 0.4063], ["Ta", 0.9804, 0.7878, 0.1804], ["Y", 0.0297, 0.1386, 0.8332], ["Ta", 0.3419, 0.3357, 0.5528], ["Y", 0.6092, 0.8938, 0.9321], ["Y", 0.535, 0.6386, 0.1366], ["N", 0.8406, 0.1271, 0.2776], ["N", 0.4068, 0.2184, 0.4504], ["N", 0.6421, 0.475, 0.1201], ["O", 0.0759, 0.9289, 0.2641], ["Y", 0.2339, 0.3577, 0.0594], ["O", 0.0579, 0.5505, 0.5963], ["N", 0.0651, 0.6745, 0.268], ["Y", 0.2465, 0.1939, 0.3208], ["N", 0.9401, 0.3372, 0.4026], ["N", 0.9597, 0.2953, 0.7278], ["O", 0.6241, 0.9748, 0.7585], ["O", 0.0735, 0.1345, 0.3843], ["Ta", 0.7557, 0.4249, 0.2315], ["O", 0.9596, 0.1068, 0.0025], ["O", 0.2464, 0.6386, 0.4402], ["O", 0.7087, 0.3363, 0.6221], ["O", 0.8226, 0.8072, 0.5357], ["Y", 0.2212, 0.6559, 0.6398], ["O", 0.587, 0.5084, 0.8359], ["O", 0.067, 0.7477, 0.7547], ["Y", 0.995, 0.5213, 0.1158], ["O", 0.0946, 0.8499, 0.0552], ["O", 0.6334, 0.6135, 0.499], ["N", 0.9068, 0.6908, 0.0507], ["O", 0.3788, 0.2691, 0.1889], ["O", 0.6658, 0.3443, 0.3477]]}, "run_times": ["r²SCAN and HSE06 on the channel's crystal in our DFT code (8 atoms): 8 s on 16 vCPUs (Intel Xeon).", "melt, quench and vibrations of the glass with PET-MAD, 6 runs (99 atoms): 2,468 to 2,972 s each on 4 vCPUs (AMD EPYC).", "r²SCAN relaxation of the glass in our DFT code, 6 runs (99 atoms): 147 to 1,969 s each on 16 vCPUs (AMD EPYC, Intel Xeon).", "levels of the glass in our DFT code, once with HSE06 and twice with dielectric-dependent PBE0, 6 runs (99 atoms): 269 to 788 s each on 16 vCPUs (Intel Xeon).", "melt and quench of the insulator on the channel with PET-MAD, 10 runs (275 atoms): 1,098 to 1,495 s each on 16 vCPUs (AMD EPYC).", "r²SCAN relaxation of the stack in our DFT code, 10 runs (371 atoms): 267 to 527 s each on 16 vCPUs (AMD EPYC, Intel Xeon)."]}